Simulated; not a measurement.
{"formula": "La2Ni3PdGa4", "space_group": "P-4m2", "property": "plasma frequency and Fermi velocity", "method": {"name": "r²SCAN", "program": "The DFT code and BoltzTraP2 26.3.1", "known_error": "In our tests on 28 metals, its plasma frequencies missed the measured ones by 13% in the median and were mostly too high, most of all in the magnets Fe and FeSn, at 1.7 and 2.6 times the measured."}, "notes": ["BoltzTraP2 interpolated the bands from 288 irreducible k-points. The sums over the Fermi surface are at 300 K, without spin–orbit coupling. The plasma frequency is Drude's, unscreened. All electrons are taken to have one mean free path λ, which isn't calculated. Correlations that make electrons heavier are left out."], "structure": {"cell": {"a": 4.27, "c": 9.803}, "sites": [["La", "2g", 0, 0.5, 0.2528], ["Ni", "1a", 0, 0, 0], ["Ni", "2g", 0, 0.5, 0.6249], ["Pd", "1b", 0.5, 0.5, 0], ["Ga", "1c", 0.5, 0.5, 0.5], ["Ga", "1d", 0, 0, 0.5], ["Ga", "2g", 0, 0.5, 0.8699]], "relaxed_in": "r²SCAN", "starting_structure": "a calculated one from the Alexandria database"}, "values": {"plasma_frequency_eV": 4.02, "rms_fermi_velocity_1e5_m_per_s": 3.88, "resistivity_times_mean_free_path_1e-16_ohm_m2": 12.6, "lowest_plasma_frequency_eV": 2.71, "highest_plasma_frequency_eV": 4.54, "resistivity_times_mean_free_path_along_best_axis_1e-16_ohm_m2": 9.81, "resistivity_times_mean_free_path_along_worst_axis_1e-16_ohm_m2": 29.0}, "ground_state": {"method": "r²SCAN", "program": "dft", "energy_above_hull_meV_per_atom": 20, "magnetic_order": "none"}, "notes_on_the_results": {"notes": ["The plasma frequency is 4.54 eV in the ab plane and 2.71 along c, with a root mean square of 4.02. On their own k-mesh, these sums have 0.74 states per eV and atom at the Fermi level.", "The resistivity times λ is 9.81 × 10⁻¹⁶ Ω m² in the ab plane and 29.0 along c, with a harmonic mean of 12.6."]}, "run_times": {"this_property": ["r²SCAN single point with band energies (10 atoms, 256 k-points, bands at 50 k-points): 28 s on 4 vCPUs (AMD EPYC).", "r²SCAN single point with band energies, 4 runs (10 atoms, 256 k-points): from 17 s (bands at 126 k-points) to 29 s (bands at 320 k-points) on 16 vCPUs (AMD EPYC), summing to 93 s.", "BoltzTraP2, band interpolation and Boltzmann transport, 3 runs (10 atoms, 10 bands): from 2 s (50 irreducible k-points) to 3 s (288 irreducible k-points) on 4 vCPUs (AMD EPYC), summing to 8 s.", "Together these used 27 vCPU-minutes."]}}